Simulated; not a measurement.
{"material": "amorphous Zn₄₈Ge₃₀Ga₂₂ oxide", "nominal_atomic_percent": {"Ga": 9.13, "Ge": 12.45, "O": 58.51, "Zn": 19.92}, "how_its_cells_were_made": "The learned potential PET-MAD-S 1.6 cooled 6 melts of about 100 atoms (starting temperature 3300 to 3600 K) at 73 to 80 K/ps, with its pressure corrected to DFT's, to 45% of their starting temperature, and then to 300 K in a few ps. VASP, in r²SCAN+rVV10 without spin, then relaxed each glass's atoms and volume at 0 K. Springs kept the hot anions from pairing. So fast a quench leaves more disorder than a real glass has, and the composition may really crystallise or unmix.", "cell": "Number 6 of 6. One cell's values scatter about the glass's.", "atoms_in_the_cell": {"Ga": 8, "Ge": 13, "O": 58, "Zn": 20}, "structure": {"method": "A learned potential's quench, last relaxed in r²SCAN+rVV10 by our DFT code.", "cubic_cell_side_angstrom": 10.709, "positions_angstrom": {"Ga": [[0.09, 8.53, 4.5], [4.87, 4.01, 10.61], [8.87, 0.55, 3.96], [8.42, 9.02, 6.37], [0.37, 7.27, 1.65], [2.94, 3.27, 5.2], [1.31, 1.25, 9.09], [5.71, 7.42, 7.51]], "Ge": [[2.42, 6.26, 3.95], [5.11, 4.68, 6.85], [6.22, 3.06, 4.41], [7.45, 4.74, 9.32], [8.91, 2.34, 10.11], [4.76, 1.24, 8.72], [2.57, 2.32, 1.27], [6.29, 9.51, 3.37], [0.53, 4.34, 6.97], [5.42, 10.37, 6.31], [5.11, 8.96, 10.39], [1.84, 8.85, 9.97], [1.73, 4.34, 9.46]], "O": [[9.55, 4.04, 3.37], [9.36, 9.72, 4.92], [6.4, 4.16, 3.04], [1.13, 5.95, 2.72], [0.79, 0.16, 7.63], [5.28, 2.69, 9.41], [4.65, 10.01, 3.18], [7.71, 1.2, 10.68], [10.2, 1.31, 9.6], [2.23, 8.46, 8.31], [9.57, 4.71, 6.49], [3.39, 4.82, 4.13], [3.81, 10.54, 5.62], [6.69, 4.51, 0.18], [1.21, 5.59, 7.99], [1.33, 10.44, 10.43], [3.45, 4.82, 9.52], [2.07, 1.73, 4.66], [6.44, 4.06, 5.83], [8.32, 3.32, 8.77], [4.59, 2.47, 4.26], [10.03, 0.75, 2.41], [4.47, 5.74, 1.15], [9.56, 7.13, 4.45], [7.59, 2.01, 4.43], [5.01, 9.11, 7.4], [10.02, 1.66, 5.03], [8.53, 6.11, 9.18], [1.39, 6.88, 5.24], [7.38, 7.51, 6.73], [0.67, 7.74, 10.61], [2.07, 2.56, 10.3], [8.21, 10.34, 7.6], [1.17, 4.1, 5.38], [3.51, 7.5, 3.4], [2.61, 0.72, 1.94], [4.18, 3.01, 1.33], [0.61, 8.78, 2.67], [6.66, 9.94, 5.15], [9.29, 6.78, 1.48], [1.47, 9.53, 5.23], [1.49, 3.23, 2.28], [6.09, 5.16, 8.27], [3.78, 3.57, 6.82], [0.81, 5.08, 10.68], [5.96, 8.7, 1.14], [1.04, 3.15, 8.19], [6.53, 7.75, 3.46], [9.99, 8.12, 7.25], [9.24, 3.41, 0.75], [5.44, 7.52, 9.4], [5.45, 10.56, 9.75], [3.12, 0.76, 8.49], [8.88, 9.4, 10.22], [5.73, 1.1, 7.25], [3.4, 8.46, 0.07], [7.67, 10.38, 2.73], [4.59, 6.32, 6.54]], "Zn": [[10.45, 5.45, 4.33], [3.86, 6.55, 10.19], [7.42, 10.55, 9.29], [9.04, 7.52, 10.37], [4.5, 4.46, 2.62], [0.9, 10.48, 1.75], [0.07, 4.32, 1.53], [2.62, 10.01, 7.15], [3.61, 0.88, 3.71], [8.92, 6.44, 7.27], [5.09, 7.24, 2.17], [8.93, 3.28, 5.23], [9.93, 10.07, 8.53], [0.78, 0.63, 5.75], [0.38, 2.33, 3.54], [3.16, 9.12, 4.33], [7.94, 3.99, 1.97], [1.09, 7.4, 7.16], [8.73, 10.6, 1.07], [8.29, 7.24, 3.04]]}}, "density": {"method": "The volume that VASP's r²SCAN+rVV10 gave after the learned potential's quench.", "known_error": "It was 4% from the measured density (root mean square) in 45 oxide glasses and dense films.", "g_per_cm3": 5.05}, "thermal_conductivity": {"method": "Calculated by the harmonic theory of Allen and Feldman, in r²SCAN+rVV10 without spin, by our plane-wave PAW DFT code. That relaxed the cell's atoms again at its volume, to 0.003 eV/Å, and found its force constants by perturbation theory, at 500 eV and Γ. They were interpolated to 4×4×4 wavevectors, with the long-ranged forces of the Born charges. A mode's diffusivity sums its couplings to the others by the heat flux, and we gave that sum's delta function a Gaussian's standard deviation of 1 meV, which is four spacings of the lower half of the modes. The modes have Bose–Einstein statistics, and the structure is frozen at every temperature. Anharmonicity, the long free paths of sound waves, any electrons' heat and a film's interfaces are left out.", "known_error": "It usually reads low, and it failed its check on films. For about 55 bulk oxide glasses at room temperature, it gave a median 0.8 of the measured value, and 0.65 to 1.1 for eight in ten. About a quarter of those were measured as diffusivities, which we multiplied by our own heat capacities. For 19 oxide and nitride films the median was 0.8 too, but that range was 0.5 to 1.6, and it predicted the changes between one laboratory's films no better than assuming none. In–Zn and In–Ga–Zn oxides read 0.45 to 0.75, and no oxide of Hf or Zr could be checked. Other temperatures are nearly unchecked, and the cold values can be much lower still, as Si₃N₄'s was at 100 K.", "at_300_k_w_per_m_k": 0.78, "along_x_y_and_z_at_300_k_w_per_m_k": [0.76, 0.8, 0.781], "by_temperature_w_per_m_k": {"100 K": 0.473, "150 K": 0.605, "200 K": 0.687, "250 K": 0.742, "300 K": 0.78, "400 K": 0.828, "500 K": 0.854, "600 K": 0.87}}, "dielectric_response": {"method": "Perturbation theory in r²SCAN+rVV10 by our DFT code, on a shifted 2×2×2 mesh, with the ions' part from the harmonic modes at Γ. One soft mode can dominate that part in a cell.", "known_error": "These weren't themselves checked against measurements. In 356 oxide cells both constants were a median 2% above those of a method in VASP, whose static constant erred by about 25% against measured oxides. That one was 1.6 to 1.8 times too high for five of nine films with much La or Zr, and only 0.4 to 0.6 of the four highest measured constants, those of Nb₂O₅, SrTa₂O₆, LaLuO₃ and a bismuth borate.", "electronic_dielectric_constant": 3.56, "static_dielectric_constant": 12.6, "mean_born_charges_e": {"Ga": 3.06, "Ge": 3.32, "O": -1.9, "Zn": 2.13}}, "run_times": ["r²SCAN+rVV10 relaxation, perturbation theory with a field and Allen–Feldman sums in our DFT code (99 atoms): 647 s on 16 vCPUs (AMD EPYC)."]}